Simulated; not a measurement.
{"formula": "CaLaFeVO6", "space_group": "P1", "property": "effective masses", "method": {"name": "r²SCAN+U without spin–orbit coupling or phonons, as the bare bands' conductivity masses, averaged over each edge's carriers at 300 K", "program": "The DFT code and BoltzTraP2 26.3.1"}, "notes": ["A carrier's mass is the harmonic mean over directions.", "The distance to the next band is the least at one k-point, among the states within 0.1 eV of the edge.", "The moments are held in their order, which a real crystal may have lost at 300 K. Another order, even of nearly the same energy, can halve or double a heavy mass.", "Values are capped at 50 mₑ. A heavier mass is only rough, and the interpolation's noise can make it far too light.", "These masses can depend strongly on the U, and with the same U two codes differed by a quarter in one of our tests. Real carriers in such a crystal may hop as small polarons, which are left out.", "The remaining notes are on the crystal's structure and ground state.", "In our tests on oxides, the gap in r²SCAN with a U missed measured ones by 0.5 eV on average, and was about as often too wide as too narrow.", "r²SCAN+U can choose the wrong magnetic order, or give one to a crystal that really has none."], "caution": "Some of these results are doubtful; see the notes after them.", "values": {"electron_mass_mₑ": 3.1, "electron_masses_by_direction_mₑ": {"at 3° from [1−10]": 1.7, "at 3° from [110]": 3.1, "normal to the ab plane": 13}, "electron_density_of_states_mass_mₑ": 4.7, "effective_density_of_conduction_states_at_300_K_per_cm3": 2.6e+20, "distance_to_the_next_conduction_band_of_its_spin_eV": 0.0, "hole_mass_mₑ": 22, "hole_masses_by_direction_mₑ": {"at 2° from [1−10]": 8.9, "at 20° from the normal to the ab plane": "over 50", "at 20° from [110]": "over 50"}, "hole_density_of_states_mass_mₑ": 14, "effective_density_of_valence_states_at_300_K_per_cm3": 1.3e+21, "distance_to_the_next_valence_band_of_its_spin_eV": 0.01}, "structure": {"cell": {"a": 5.442, "b": 5.438, "c": 12.292, "alpha": 102.56, "beta": 102.3, "gamma": 91.4}, "sites": [["Ca", "1a", 0, 0, 0], ["Ca", "1a", 0.3358, 0.3351, 0.6665], ["Ca", "1a", 0.6669, 0.6658, 0.3325], ["La", "1a", 0.1491, 0.1744, 0.3249], ["La", "1a", 0.4836, 0.5078, 0.991], ["La", "1a", 0.8187, 0.8437, 0.6579], ["Fe", "1a", 0.0733, 0.5882, 0.1599], ["Fe", "1a", 0.7407, 0.257, 0.4956], ["Fe", "1a", 0.9073, 0.4227, 0.8279], ["V", "1a", 0.2393, 0.7542, 0.4941], ["V", "1a", 0.4086, 0.9239, 0.8277], ["V", "1a", 0.572, 0.0874, 0.1616], ["O", "1a", 0.0316, 0.552, 0.9944], ["O", "1a", 0.06, 0.4907, 0.5235], ["O", "1a", 0.1198, 0.709, 0.8038], ["O", "1a", 0.1127, 0.632, 0.3301], ["O", "1a", 0.2028, 0.213, 0.8254], ["O", "1a", 0.282, 0.2916, 0.1594], ["O", "1a", 0.3649, 0.8875, 0.6623], ["O", "1a", 0.3918, 0.8215, 0.189], ["O", "1a", 0.4308, 0.0217, 0.4715], ["O", "1a", 0.4427, 0.9658, 0.9946], ["O", "1a", 0.5334, 0.5527, 0.4925], ["O", "1a", 0.6095, 0.6281, 0.8255], ["O", "1a", 0.6971, 0.2205, 0.326], ["O", "1a", 0.702, 0.1314, 0.8563], ["O", "1a", 0.7651, 0.3508, 0.1361], ["O", "1a", 0.7784, 0.2983, 0.6611], ["O", "1a", 0.8651, 0.8828, 0.1594], ["O", "1a", 0.9478, 0.9589, 0.4911]], "relaxed_in": "r²SCAN+U (U = 2.5 eV on Fe and 1 eV on V)", "starting_structure": "a calculated one from the Materials Project"}, "ground_state": {"method": "r²SCAN+U", "program": "dft", "energy_above_hull_meV_per_atom": 26, "magnetic_order": "antiferromagnetic"}, "notes_on_the_results": {"notes": ["Holes: 8.91 mₑ at 2° from [1−10], 72 at 20° from the normal to the ab plane and 110 at 20° from [110], with a harmonic mean of 22.1. Their density-of-states mass, with all bands and valleys, is 14.1 mₑ. At the edge's own wavevector, the next band of its spin lies 0.05 eV lower. Among the states within 0.1 eV of the edge, that vertical distance falls to about 0.01 eV.", "HSE06 puts a band edge in another valley, so the masses may differ from these.", "The gap of these bands, 1.19 eV, is well under HSE06's, 2.63, but HSE06 can overstate the gaps of such compounds, so either may be the nearer.", "The magnetic cell is twice as large as the crystal's primitive cell. That folds the bands, so the next band can be the same one, brought from another wavevector.", "The remaining notes are on the crystal's structure and ground state.", "The lowest calculated mixture of competing phases rests on the fitted energy of Fe, with which that metal's compounds are usually off by 0.1 eV for each of its atoms, and seldom by over 0.3. Alloys and other metal-rich compounds of Fe are left out in r²SCAN+U, and one of them might lower the mixture."], "on_the_method": {"known_error": "We have no test on magnets or on bands as narrow as its electrons' and holes', whose masses depend strongly on the functional and the U, and whose real carriers often hop as small polarons."}}, "run_times": {"this_property": ["r²SCAN+U single point with band energies, 7 runs (60 atoms, 60 k-points, spin-polarised): from 2.8 min (bands at 38 k-points) to 12 min (bands at 268 k-points) on 16 vCPUs (AMD EPYC), summing to 64 min.", "BoltzTraP2, band interpolation and Boltzmann transport (60 atoms, 22 bands, 536 irreducible k-points): 6 s on 4 vCPUs (AMD EPYC).", "Together these used 17 vCPU-hours."]}}